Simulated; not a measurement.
{"formula": "La7Mo7O30", "space_group": "R-3", "property": "refractive index and optical absorption", "method": {"name": "r²SCAN+U by independent particles, moved to HSE06's gap, without excitons, local fields, phonons or spin–orbit coupling", "program": "dft", "known_error": "We have no test on magnets, and in our tests on 54 other crystals with direct gaps over 1.2 eV, it missed the refractive index measured below the gap by 3% on average."}, "notes": ["In a magnet one shift for all transitions is crude, and those within an ion's own shell, which colour many such crystals, are missing. r²SCAN+U misplaces the f levels of La, so the transitions from or to them are unreliable.", "The onsets share the error of HSE06's gap. In our one test on a magnet of a 4d or 5d metal HSE06's gap was about 2 eV wider than the measured one, and in 44 magnetic insulators of 3d metals it missed by 0.7 eV on average.", "The remaining notes are on the crystal's structure and ground state.", "The gap in r²SCAN+U may be too narrow, but a U on Mo or W can also open a gap in a crystal that is really a metal.", "r²SCAN+U can choose the wrong magnetic order, or give one to a crystal that really has none."], "caution": "Some of these results are doubtful; see the notes after them.", "structure": {"cell": {"a": 17.083, "c": 6.872}, "sites": [["La", "3a", 0, 0, 0], ["La", "18f", 0.0136, 0.2168, 0.3296], ["Mo", "3b", 0, 0, 0.5], ["Mo", "18f", 0.0088, 0.1964, 0.8291], ["O", "18f", 0.0373, 0.9279, 0.3048], ["O", "18f", 0.0421, 0.4224, 0.6622], ["O", "18f", 0.0522, 0.5936, 0.9738], ["O", "18f", 0.0558, 0.8832, 0.9595], ["O", "18f", 0.0951, 0.2391, 0.6396]], "relaxed_in": "r²SCAN+U (U = 2.7 eV on Mo)", "starting_structure": "a calculated one from the Materials Project"}, "values": {"refractive_index_at_long_wavelengths": 2.45, "electronic_permittivity": 6.01, "refractive_index_at_589_nm": 2.29, "refractive_index_at_589_nm_by_polarisation": {"across c": 2.21, "along c": 2.45}, "birefringence_at_long_wavelengths": 0.163, "birefringence_at_589_nm": 0.241, "abbe_number": null, "onset_of_direct_absorption_at_1_per_μm_eV": 1.23, "onset_above_band_gap_eV": 0.09, "onset_of_direct_absorption_at_10_per_μm_eV": 1.62, "direct_absorption_at_589_nm_per_μm": 1.8, "efficiency_of_an_ideal_solar_cell_0.5_μm_thick_by_direct_absorption_percent": 23.6}, "ground_state": {"method": "r²SCAN+U", "program": "dft", "energy_above_hull_meV_per_atom": 1, "magnetic_order": "ferromagnetic", "kind_of_order_is_decided_in_this_method": false}, "notes_on_the_results": {"notes": ["Every transition is moved up by 0.02 eV, which makes the least direct gap 1.14 eV, as in HSE06. That is also its band gap.", "The transition across r²SCAN+U's least direct gap, at Γ, is weak: its Kane energy 2|p|²/m is 0.11 eV, as a mean over polarisations (0.00 across c and 0.33 along c). The first transition at that point whose mean Kane energy is 1 eV or more lies 2.53 eV higher.", "Some polarisation reaches 1 per μm at 1.15 eV, and at 1.30 eV all of them do, a spread of 0.14 eV. By axis, it is first reached at 1.30 eV across c and 1.15 eV along c.", "Up to 8 eV, the mean ε₂, smoothed, has peaks of 2.0 at 1.7 eV and 7.1 at 4.7 eV.", "Light of 589 nm lies above the direct gap, so the index there is the real part of a complex one, which we haven't tested and which can change fast with the wavelength. The mean index rises by 0.1718 from 656 to 486 nm, for an Abbe number of 7.5, which doesn't count, since the crystal absorbs at or near those wavelengths.", "Sunlight (AM1.5G) offers 42.9 mA/cm² above the band gap of 1.14 eV, of which a film 500 nm thick on a mirror, with no reflection at its front, absorbs 30.5. With only the radiative loss of a perfect absorber with that gap, a film's efficiency would be 23.6%.", "HSE06 can hold up moments and open a false gap in a compound of a 4d or 5d metal that is really a metal, as many ruthenates and molybdates are.", "The remaining notes are on the crystal's structure and ground state.", "The magnetic order is undecided, since the lowest states are too close to rank with confidence.", "The gap depends on the order: in r²SCAN+U and on the same k-points, another state, with opposed spins and no net moment, has a gap that is 0.07 eV wider."]}, "run_times": {"this_property": ["HSE06 single point with band energies (44 atoms, 3×3×3 k-mesh, bands at 1 k-point, spin-polarised): 6.7 min on 32 vCPUs (AMD EPYC).", "PBEsol+U single point (44 atoms, 5 k-points, spin-polarised): 27 s on 4 vCPUs (AMD EPYC).", "HSE06 single point (44 atoms, 3×3×3 k-mesh, spin-polarised): 14 min on 16 vCPUs (AMD EPYC).", "r²SCAN+U single point with independent-particle optics, 2 runs (44 atoms, 128 k-points, spin-polarised): 4.4 min (1 k-point for the optics, 175 empty bands) and 2.5 h (245 empty bands) on 16 vCPUs (Intel Xeon).", "Together these used 49 vCPU-hours."]}}